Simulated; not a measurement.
{"formula": "CsLa2CuTeS3", "space_group": "Cmcm", "property": "spin–orbit splittings at the band edges", "method": {"name": "r²SCAN with spin–orbit coupling", "program": "dft", "known_error": "In our tests on 11 semiconductors with no atom heavier than tellurium, r²SCAN's split-off energies were typically 5% under the measured ones (in Carrier and Wei, arXiv:cond-mat/0403409), while its gaps are usually too narrow, and its spin splittings have had only one test against measurement (Sakano et al., arXiv:1205.3005)."}, "notes": ["The bands, and so the gap, were made self-consistent with spin–orbit coupling, with no atom moved.", "The crystal has an inversion, which with time reversal keeps every level twofold, so no band's spins are split.", "Coordinates of k are in the reciprocal axes of the conventional cell.", "The remaining notes are on the crystal's structure and ground state.", "r²SCAN+rVV10 puts Cu's and Ag's filled d levels too high, so such a compound's gap is typically 0.6 to 1.1 eV too narrow, and can close."], "structure": {"cell": {"a": 4.317, "b": 15.162, "c": 14.371}, "sites": [["Cs", "4c", 0, 0.0964, 0.25], ["La", "8f", 0, 0.3528, 0.0654], ["Cu", "4c", 0, 0.8238, 0.25], ["Te", "4a", 0, 0, 0], ["S", "4c", 0, 0.4058, 0.25], ["S", "8f", 0, 0.2606, 0.6137]], "relaxed_in": "r²SCAN+rVV10", "starting_structure": "a calculated one from the Open Quantum Materials Database"}, "values": {"r²SCAN_gap_without_the_coupling_eV": 1.55, "r²SCAN_gap_with_the_coupling_eV": 1.54, "valence_top_at": "near k = (0, 1, 0.42)", "conduction_bottom_at": "zone-boundary point k = (0, 1, 0)", "valence_spin_splitting_meV": 0, "valence_spin_splitting_coefficient_α_eV_Å": 0, "conduction_spin_splitting_meV": 0, "conduction_spin_splitting_coefficient_α_eV_Å": 0}, "ground_state": {"method": "r²SCAN+rVV10", "program": "dft", "energy_above_hull_meV_per_atom": 12, "magnetic_order": "none"}, "notes_on_the_results": {"notes": ["Without the coupling, neither edge is a threefold level that lies clear of the other bands, so no split-off energy is given."]}, "run_times": {"this_property": ["r²SCAN single point, 2 runs (16 atoms): 24 s (24 k-points) and 33 s (96 k-points) on 4 vCPUs (Intel Xeon).", "r²SCAN single point with band energies (16 atoms, 24 k-points, bands at 60 k-points): 50 s on 16 vCPUs (Intel Xeon).", "r²SCAN single point with band energies, 2 runs (16 atoms, 24 k-points): 31 s (bands at 9 k-points) and 44 s (bands at 24 k-points) on 4 vCPUs (Intel Xeon).", "r²SCAN+SOC single point with band energies (16 atoms, 24 k-points, with a search for the band edges over many further k-points): 17 s on 16 vCPUs (AMD EPYC).", "Together these used 27 vCPU-minutes."]}}